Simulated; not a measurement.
{"film": "amorphous In–Ga–Zn oxide (In:Ga:Zn = 2:1:1)", "defect": "two H in an oxygen vacancy", "method": "Plane-wave PAW DFT in VASP 6.6.1, with the potentials In_d, Ga_d_GW, Zn, O and H, at 450 eV, in a periodic amorphous cell of about 72 metal atoms, made self-consistent at the one k-point (¼, ¼, ¼). Each run begins with a rough one in PBEsol, which in a charged cell gives a BRMIX warning, as it starts from neutral atoms. Every run is a single point at a structure that r²SCAN relaxed in our DFT code, in a cell that a learned potential had quenched. A defect's structure is a minimum from a search about one site. It needn't be the lowest there, nor its charge the stable one. The cell has one defect for about 100 O, and a uniform background cancels any charge. Its O are matched to the perfect film's by the least movement, which also names any vacant site, and a distance from the defect is from the nearest of that site and its H. r²SCAN and LAK are meta-GGAs, and HSE06 is a screened hybrid. A quadrupole coupling, as NMR sees it, is C_Q = eQV_zz/h, where V_zz is the largest principal value in size of the electric field gradient at the nucleus, with the atoms at rest and no spin. η is that tensor's asymmetry, from 0 to 1, and near 1 the sign of C_Q means little. Q is 2.85783 for ²H, −25.58 for ¹⁷O, 772 for ¹¹⁵In, 107 for ⁷¹Ga and 122 for ⁶⁷Zn, in mb (Pyykkö, Mol. Phys. 116, 1328, 2018), the last good to 8%. The cores are frozen, so their polarisation is left out. The atoms described are any H, any hydroxyl's O, the nearest metal to any H on metal and, where electrons are trapped, the nearby metal or pair of metals whose spheres gain most s electrons in r²SCAN. Beside an H, those must also match the metals that hold the electrons in our DFT code. If that leaves no O or no metal, the most changed one is added, which is that within 4 Å whose 1s level the defect moves most, up or down. In, Ga and Zn count as bonded to O within 2.65, 2.35 and 2.5 Å, and to H within 2.45, 2.2 and 2.25, and H to O within 1.3.", "film's_making": "The film is modelled by 8 cubic, periodic and stoichiometric cells of 171 atoms, with no surface and no hydrogen of their own. A learned potential cooled each from a melt, at 10 K/ps from 1,900 to 700 K, at no pressure. r²SCAN relaxed the cells to zero pressure, though a cube keeps a shear stress of about 1 GPa, and aged them: it put a vacancy (neutral, and +2) or a proton at each O, or a hydride beside each metal atom, relaxed, undid that and relaxed again, and kept any form that was over 0.04 eV lower with no O–O or metal–metal bond. A wider search can still find lower ones. A sputtered or ALD film isn't made so, and its structure may differ.", "known_errors": "Against PySCF's r²SCAN with all electrons in 11 small molecules, the gradients at In, Ga and Zn were on average 10 to 12% too small with the usual potentials, and 2 to 4% with semicore ones, which free the next s and p shells. With either they were about 4% too small at O, and 3% too large at H. In four cells of amorphous InGaZnO₄, semicore potentials raised In's by 10%, Ga's by 9% and Zn's by 4%. No value here is corrected for that. In five defects' cells with the usual potentials, a cutoff of 600 eV or four k-points moved an element's in r²SCAN by under 1% on average. No larger cell was tried, and no second code has repeated a film.", "lab_check": "Against seven measured couplings of Zn, Ga and O in crystalline oxides and hydroxides, r²SCAN's median miss was 20%, which misses our bar of 15%, LAK's 20% and HSE06's 18%. r²SCAN's were 20 to 26% too small at three Ga, 43% at the one Zn, and up to 17% too large at three O. With semicore potentials, which we tried afterwards, its median miss was 18%. We found none at In or H, or in a film.", "series": "Quadrupole couplings: pairs of H in oxygen vacancies in amorphous In–Ga–Zn oxide (In:Ga:Zn = 2:1:1)", "cell": {"name": "cell 6, site 131", "atoms_with_no_defect": "In36 Ga18 Zn18 O99", "side_Å": 13.0, "film's_density_g/cm³": 6.1}, "charge": "0", "hydrogen_is": "two H on metals", "metals_about_the_vacant_site_in_the_perfect_film": "In3", "atoms_within_4_Å_of_the_defect_or_described_below,_by_their_numbers_in_this_cell,_xyz_in_Å": "the vacant site: 1.21 -0.28 -1.65; H 170: 0.00 0.00 0.00; H 171: 1.05 -0.13 -2.33; In 31: 1.51 -0.57 0.63; In 25: -0.38 -1.21 -2.18; In 18: 1.35 1.76 -2.06; O 150: -0.76 -2.28 -0.37; O 142: 2.47 1.31 -0.26; O 117: 1.14 -2.80 -2.20; O 158: -0.51 1.87 -3.15; O 124: 0.10 2.65 -0.48; O 105: -1.43 0.22 2.28; O 141: 2.77 1.45 -3.76; In 28: -1.71 -1.66 1.35; O 157: -0.37 -1.96 -4.21; O 145: 3.36 -1.38 0.12; Ga 53: 1.54 -2.55 -4.10; O 78: 1.70 0.10 2.55; In 16: 3.07 -2.77 -1.39; O 121: 3.31 -2.02 -3.46; In 12: -1.49 2.71 0.92; O 82: 1.11 -2.56 1.86; In 14: 1.61 2.88 1.02; O 119: -2.44 -1.03 -2.24; O 131: -2.56 2.18 -0.88; O 128: 0.50 0.67 -5.70; In 11: 4.32 -0.06 -3.75; O 87: 0.04 2.68 2.39; Ga 42: -0.61 1.91 -5.00; O 143: -3.60 -0.51 1.00; In 23: 0.07 1.03 3.70; In 27: -3.68 0.36 -1.08; In 0: 4.51 1.13 0.01; O 97: 2.05 3.71 -2.21", "nuclei": [{"nucleus": "²H of atom 170", "is": "an H on metal", "neighbours_(and_how_many_O_each_metal_has)": "In at 1.73 Å (4 O); nearest O at 2.43 and 2.69 Å", "C_Q_MHz": {"r²SCAN": 0.058, "LAK": 0.06, "HSE06": 0.059}, "η": {"r²SCAN": 0.06, "LAK": 0.05, "HSE06": 0.06}}, {"nucleus": "²H of atom 171", "is": "an H on metal", "neighbours_(and_how_many_O_each_metal_has)": "In at 1.80 Å (4 O), In at 1.93 Å (5 O); nearest O at 2.66 and 2.67 Å", "C_Q_MHz": {"r²SCAN": 0.067, "LAK": 0.07, "HSE06": 0.069}, "η": {"r²SCAN": 0.21, "LAK": 0.2, "HSE06": 0.21}}, {"nucleus": "¹⁷O of atom 142", "is": "the most changed O within 4 Å", "neighbours_(and_how_many_O_each_metal_has)": "In at 2.07 Å (4 O), In at 2.16 Å (5 O), In at 2.20 Å (5 O), In at 2.30 Å (4 O)", "from_the_defect_Å": 2.46, "in_the_perfect_film": "In at 2.04 Å (4 O), In at 2.12 Å (5 O), In at 2.21 Å (6 O), In at 2.35 Å (6 O)", "moved_from_there_Å": 0.19, "in_the_perfect_film_in_r²SCAN": {"C_Q_MHz": -2.38, "η": 0.14}, "C_Q_MHz": {"r²SCAN": -1.72, "LAK": -1.51, "HSE06": -1.89}, "η": {"r²SCAN": 0.82, "LAK": 0.86, "HSE06": 0.78}}, {"nucleus": "¹¹⁵In of atom 31", "is": "the nearest metal to an H on metal", "neighbours": "O at 2.04, 2.09, 2.30 and 2.37 Å; H at 1.73 Å; nearest metal In at 3.34 Å", "from_the_defect_Å": 1.73, "in_the_perfect_film": "O at 2.06, 2.12, 2.12, 2.33, 2.35 and 2.53 Å; nearest metal In at 3.20 Å", "moved_from_there_Å": 0.2, "in_the_perfect_film_in_r²SCAN": {"C_Q_MHz": -274, "η": 0.51}, "C_Q_MHz": {"r²SCAN": -379, "LAK": -374, "HSE06": -398}, "η": {"r²SCAN": 0.85, "LAK": 0.86, "HSE06": 0.85}}, {"nucleus": "¹¹⁵In of atom 25", "is": "the nearest metal to an H on metal", "neighbours": "O at 2.07, 2.14, 2.16 and 2.20 Å; H at 1.80 Å; nearest metal Ga at 3.03 Å", "from_the_defect_Å": 1.8, "in_the_perfect_film": "O at 2.02, 2.06, 2.12, 2.17 and 2.22 Å; nearest metal Ga at 3.00 Å", "moved_from_there_Å": 0.1, "in_the_perfect_film_in_r²SCAN": {"C_Q_MHz": 314, "η": 0.84}, "C_Q_MHz": {"r²SCAN": -249, "LAK": -246, "HSE06": -257}, "η": {"r²SCAN": 0.66, "LAK": 0.66, "HSE06": 0.66}}], "other_atoms_within_4_Å": {"columns": "the atom (and its neighbours), its distance from the defect in Å, C_Q in MHz in the perfect film in r²SCAN, the same here in r²SCAN, LAK and HSE06, and η here in r²SCAN", "rows": ["In 18 (5 O and 1 H, was 6 O) 1.93 -261 -102 -101 -103 0.52", "O 150 (In3Zn, was In4) 2.43 -2.55 4.70 4.45 4.92 0.61", "O 117 (In3Ga) 2.57 3.53 2.02 1.84 2.19 0.34", "O 158 (InGa2) 2.66 3.90 4.00 3.68 4.25 0.39", "O 124 (In3) 2.69 3.42 3.85 3.59 4.08 0.38", "O 105 (In2Ga, was In3Ga) 2.70 2.83 3.77 3.47 4.01 0.57", "O 141 (In4) 2.73 -3.11 3.11 2.84 3.35 0.93", "In 28 (5 O) 2.74 169 -225 -224 -237 0.77", "O 157 (In3Ga) 2.98 1.34 1.18 1.13 1.23 0.78", "O 145 (In3) 2.99 3.60 4.08 3.83 4.29 0.32", "Ga 53 (5 O) 3.04 17.0 16.8 16.9 17.3 0.49", "O 78 (In3Zn) 3.07 -3.41 -1.69 -1.56 -1.83 0.76", "In 16 (5 O) 3.11 74 80 79 86 0.64", "O 121 (In3Ga) 3.16 -2.36 -2.34 -2.26 -2.39 0.74", "In 12 (5 O, was 6 O) 3.23 256 256 254 271 0.29", "O 82 (In2GaZn) 3.35 -2.40 -2.52 -2.47 -2.57 0.37", "In 14 (5 O) 3.45 196 -204 -204 -218 0.76", "O 119 (In2Zn2) 3.47 1.18 -0.92 -0.71 -1.16 0.65", "O 131 (In2Ga) 3.47 4.95 4.99 4.59 5.27 0.78", "O 128 (In2Ga) 3.51 5.54 5.61 5.17 5.89 0.28", "In 11 (5 O, was 6 O) 3.56 -128 145 143 149 0.91", "O 87 (In3) 3.60 3.85 4.14 3.77 4.36 0.31", "Ga 42 (4 O) 3.75 11.7 11.5 11.4 12.0 0.40", "O 143 (In3Ga) 3.77 1.71 1.72 1.66 1.72 0.01", "In 23 (6 O) 3.85 -244 254 251 269 0.79", "In 27 (6 O) 3.85 98 123 122 128 0.58", "In 0 (4 O) 3.95 109 132 131 138 0.55", "O 97 (In2Ga) 3.97 3.98 3.79 3.39 4.08 0.90"]}, "run_times": ["r²SCAN ground state, with core levels and field gradients, in VASP, 2 runs (171 to 172 atoms): 719 to 919 s each on 16 vCPUs (AMD EPYC).", "LAK ground state, with core levels and field gradients, in VASP (172 atoms): 960 s on 16 vCPUs (AMD EPYC).", "HSE06 ground state, with core levels and field gradients, in VASP (172 atoms): 4,424 s on 16 vCPUs (Intel Xeon)."]}